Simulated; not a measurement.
{"formula": "NaGeAsO5", "space_group": "C2/c", "property": "refractive index and optical absorption", "method": {"name": "r²SCAN by independent particles, moved to HSE06's gap, without excitons, local fields, phonons or spin–orbit coupling", "program": "dft", "known_error": "In our tests on 54 crystals with direct gaps over 1.2 eV, it missed the refractive index measured below the gap by 3% on average, while Abbe numbers were about a quarter too high, and absorption near the edge was often only half the measured."}, "notes": ["The onsets share the error of HSE06's gap. In our tests on 31 oxides and halides of Zn, Cd, Ga, In, Ge, Sn or Sb, HSE06's gap was nearly always narrower than the measured one, by 0.55 eV on average.", "The remaining notes are on the crystal's structure and ground state.", "The gap in r²SCAN is typically 20 to 30% too narrow, by our tests."], "caution": "The crystal's structure or ground state is in some doubt; see the notes after the results.", "structure": {"cell": {"a": 6.455, "b": 8.625, "c": 6.822, "beta": 114.02}, "sites": [["Na", "4e", 0, 0.3329, 0.25], ["Ge", "4e", 0, 0.6902, 0.25], ["As", "4a", 0, 0, 0], ["O", "4e", 0, 0.0707, 0.25], ["O", "8f", 0.1083, 0.1935, 0.6033], ["O", "8f", 0.2026, 0.436, 0.9278]], "relaxed_in": "r²SCAN", "starting_structure": "a calculated one from the Open Quantum Materials Database"}, "values": {"refractive_index_at_long_wavelengths": 1.82, "electronic_permittivity": 3.32, "refractive_index_at_589_nm": 1.85, "refractive_index_at_589_nm_by_polarisation": {"at 3° from a": 1.83, "along b": 1.85, "nearly perpendicular to the ab plane": 1.87}, "birefringence_at_long_wavelengths": 0.032, "birefringence_at_589_nm": 0.035, "abbe_number": 39, "onset_of_direct_absorption_at_1_per_μm_eV": 4.41, "onset_above_band_gap_eV": 0.56, "onset_of_direct_absorption_at_10_per_μm_eV": 5.08, "direct_absorption_at_589_nm_per_μm": 0, "efficiency_of_an_ideal_solar_cell_0.5_μm_thick_by_direct_absorption_percent": 0.0}, "ground_state": {"method": "r²SCAN", "program": "dft", "energy_above_hull_meV_per_atom": 58, "magnetic_order": "none"}, "notes_on_the_results": {"notes": ["Every transition is moved up by 1.19 eV, which makes the least direct gap 3.85 eV, as in HSE06. That is also its band gap.", "The transition across r²SCAN's least direct gap, at Γ, is forbidden or nearly so: its Kane energy 2|p|²/m is under 0.01 eV. The first transition at that point whose mean Kane energy is 1 eV or more lies 0.53 eV higher.", "Direct absorption that is under 1 per μm, but can still matter in a thick piece, begins at the least direct gap of 3.85 eV.", "Some polarisation reaches 1 per μm at 4.38 eV, and at 4.75 eV all of them do, a spread of 0.38 eV. The first polarisation lies at 57° from c and the last along b, 90° apart.", "Up to 11 eV, the mean ε₂, smoothed by 0.1 eV, has a peak of 1.6 at 6.4 eV.", "The remaining notes are on the crystal's structure and ground state.", "The crystal lies 58 meV per atom above another structure of this formula, one from Alexandria in space group C2/c too but with its atoms arranged differently."]}, "run_times": {"this_property": ["HSE06 single point with band energies (16 atoms, 63 k-points, bands at 4 k-points): 24 s on 16 vCPUs (Intel Xeon).", "r²SCAN single point with independent-particle optics (16 atoms, 100 k-points, 50-point k-mesh for the optics, 110 bands, k·p interpolation between the k-points): 1.7 min on 4 vCPUs (Intel Xeon).", "r²SCAN single point with independent-particle optics (16 atoms, 100 k-points, 1 k-point for the optics, 24 empty bands): 28 s on 4 vCPUs (Intel Xeon).", "Together these used 15 vCPU-minutes."]}}